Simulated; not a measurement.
{"formula": "LaMgCuAu", "space_group": "F-43m", "property": "Bader charges", "method": {"name": "r²SCAN, with Bader's analysis of the density", "program": "our DFT code", "known_error": "In our tests on over 100 crystals, our DFT code's and VASP's mean charges of an element differed by 0.01 e in the median, and by about 0.3 e at most, in perchlorates, where our DFT code's match a calculation with all the electrons."}, "notes": ["A Bader charge is not an oxidation state: in a salt it's usually smaller, and in an alloy it also counts how the atoms share the space.", "Our own script averages the atoms' charges, and gives any maximum of the density on a bond between two like atoms of a non-metal or metalloid to those atoms.", "Electrons between the atoms, as in an electride, count as an atom's unless the density has a maximum there.", "The values leave out spin–orbit coupling."], "structure": {"cell": {"a": 7.039}, "sites": [["La", "4a", 0, 0, 0], ["Mg", "4b", 0.5, 0.5, 0.5], ["Cu", "4c", 0.25, 0.25, 0.25], ["Au", "4d", 0.75, 0.75, 0.75]], "relaxed_in": "r²SCAN", "starting_structure": "a calculated one from the Alexandria database"}, "values": {"mean_charges_e": {"La": 1.42, "Mg": 1.43, "Cu": -1.05, "Au": -1.8}, "mean_basin_volumes_Å3": {"La": 21.5, "Mg": 8.0, "Cu": 24.7, "Au": 33.0}}, "ground_state": {"method": "r²SCAN", "program": "our DFT code", "energy_above_hull_meV_per_atom": 122, "magnetic_order": "none"}, "run_times": {"this_property": ["Our DFT code, r²SCAN single point with Bader charges (4 atoms, 14×14×14 k-mesh): 11 s on 4 vCPUs (AMD EPYC)."]}}